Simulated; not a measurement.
{"formula": "Zr2Nb2C3", "space_group": "C2/m", "property": "surface energy and work function", "of": {"face": "(0 0 1)", "termination": "Nb, with C at 0.54 Å beneath it as cut"}, "method": {"name": "r²SCAN on a slab", "program": "dft", "known_error": "In our r²SCAN tests, work functions were 0.2 eV too low on average and up to 0.7 (37 faces of 16 crystals), and five elements' mean surface energies within 21% of measurement; compounds' are untested."}, "notes": ["The surface stress is rough: in our test on one face of a metal, it went from 0.8 to 1.9 N/m with the mesh and the thickness.", "The cut breaks 22.3 Zr–Nb (3.32 Å), 11.1 Nb–C (2.22 Å) and 11.1 Nb–Nb (3.03 Å) bonds per nm², for the two new faces together.", "The slab is bare and stoichiometric. A learned potential (PET-OMat) chose its cut and starting positions, from which r²SCAN relaxed it. A reconstruction may have been missed, and no other thickness was tried."], "values": {"surface_energy_J_per_m2": 2.32, "work_function_eV": 3.58, "tensile_surface_stress_averaged_over_directions_N_per_m": 1.6, "outer_atoms_move_out_from_slab_middle_A": {"Nb": -0.12}}, "structure": {"cell": {"a": 10.967, "b": 3.273, "c": 5.547, "beta": 104.03}, "sites": [["Zr", "4i", 0.3804, 0, 0.1378], ["Nb", "4i", 0.1404, 0, 0.3539], ["C", "2a", 0, 0, 0], ["C", "4i", 0.2509, 0, 0.7458]], "relaxed_in": "r²SCAN", "starting_structure": "a calculated one from the Open Quantum Materials Database", "slab": {"atoms": 21, "thickness_A": 16.1, "surface_cell": {"a": 3.27, "b": 5.72, "gamma": 73.4}}}, "ground_state": {"method": "r²SCAN", "program": "dft", "energy_above_hull_meV_per_atom": 0, "magnetic_order": "none"}, "run_times": {"this_property": ["The learned potential PET-OMat, first guess at the structure, which DFT may not use (7 atoms): 8 s on 4 vCPUs (AMD EPYC).", "The learned potential PET-OMat, screening and relaxations of candidate slabs, 4 runs (at most 112 atoms): from 36 s (1 face) to 2.6 min (15 faces) on 16 vCPUs (AMD EPYC), summing to 4.5 min.", "r²SCAN relaxation in a fixed cell, 4 runs (cell with vacuum): from 27 s (21 atoms, 84 k-points, 5 steps) to 55 s (42 atoms, 42 k-points, 6 steps) on 16 vCPUs (AMD EPYC), summing to 2.9 min.", "r²SCAN single point, 6 runs: from 21 s (7 atoms, 2,210 k-points) to 66 s (42 atoms, 90 k-points, cell with vacuum) on 16 vCPUs (AMD EPYC), summing to 3.8 min.", "r²SCAN single point, 2 runs (7 atoms): 37 s (2,040 k-points) and 75 s (2,210 k-points) on 4 vCPUs.", "Together these used 3.1 vCPU-hours.", "These runs were for 4 cuts of its faces together."]}}